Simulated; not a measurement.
{"step": "AlH(acac)* → AlH* + acac*", "abbreviations": {"acac": "acetylacetonate, C5H7O2"}, "face": "Rh(111)", "about": "Part of a network of reactions for the thermal atomic layer deposition of Rh on itself. The slab was cut from the crystal at rev-vdW-DF2's lattice (a = 3.811 Å), and is 6.6 Å thick, with its lowest 50% of atoms held. In rev-vdW-DF2's tests of this slab with Cl, CO and an adatom, a finer k-mesh than the energies' moved an energy of adsorption by up to 0.01 eV (0.6%), a wider cell (where the site was the same) by 0.04 eV (2.1%), and more held layers by 0.06 eV (3.0%), where the percentages are of those energies' mean size. The clean slab has no moment in rev-vdW-DF2, but r²SCAN+rVV10 has a magnetic state that is 3 meV an atom lower, which isn't used.", "method": "Plane-wave PAW DFT in our DFT code. rev-vdW-DF2 made the structures and vibrations, from starts that learned potentials proposed, and r²SCAN+rVV10, optB88-vdW and RPBE are single points on those structures. optB88-vdW is close kin to rev-vdW-DF2, so their agreement shows little, and RPBE has no dispersion, so it binds large fragments too weakly. A star marks what is adsorbed. Each fragment is alone in its cell on a clean face, where a film that grows is crowded and rough. Energies are electronic, with no zero-point energy unless they say so. The slab is Rh64, with its lowest 32 atoms held, in a cell of 1.01 nm² by 25 Å, with a dipole correction. Its k-mesh is 2×2 shifted for structures and 3×3 shifted for energies, which are extrapolated from a Gaussian smearing of 0.2 eV. Each energy had a search for lower electronic states. rev-vdW-DF2's also tested for a magnet, and the other methods have spin only where it found one. Wavenumbers are with the slab held still, so by the reduced mass the stretch of a bond to one of its atoms is too low, by up to about half where that atom is much the lighter. Reactants and products are each at their lowest found, and apart, from runs that aren't among those timed here. Atoms count as bonded within 1.22 times the sum of their covalent radii plus 0.1 Å, and hollows of different stacking aren't told apart.", "search": "The learned potential PET-MAD began 32 scans, and refined the lowest, which it also tried at 24 other places. Another learned potential climbed from 32 copies of the lowest tops. DFT tried 3 of the lowest paths, and a lower one may exist. Moves between sites and conformers are taken to be faster than the step. One calculator jumped between all these structures, which is the likely cause of any warning on its trajectory's energy.", "known_errors": ["Against 15 barriers of small molecules on Ru, Rh, Ir and NiAl, derived from measurements (three are those of functionals that match molecular beams, one of them RPBE), the mean absolute error was 0.41 eV (46% of the mean size) in rev-vdW-DF2, 0.50 (55%) in r²SCAN+rVV10, 0.35 (39%) in optB88-vdW and 0.16 (18%) in RPBE. On average rev-vdW-DF2 put the 7 from the gas 0.56 eV (77%) too low, the 5 splittings on the surface 0.29 eV (31%) too low and the 3 recombinations 0.28 eV (22%) too high. In rev-vdW-DF2, 29 differences between them of over 0.2 eV (0.87 on average) were 58% off, and 86% had the right sign. So rev-vdW-DF2 missed our pass mark (0.2 eV and 25%, with differences under 50% off and 85% right in sign). RPBE met it. Trends between faces are barely tested. No measured case had a halogen, a precursor or a large ligand, or was on Mo or a silicide.", "In all 26 whole reactions that were checked against tabulated enthalpies (of metal halides, carbonyls and RuO₄), all four methods put the way from the gaseous precursor to the film too far uphill, by a mean 1.6 to 1.9 eV a molecule (47% to 57% of the mean size). Their spread doesn't show this error, and how it's shared among the steps is unknown.", "A random 162 steps were searched again on PET-MAD alone, about three times as hard and from another seed. In rev-vdW-DF2 its top was over 0.1 eV lower (about 14% of a typical barrier) in 24, and that much higher in 11. Only 10 of the lower ones were converged saddles that lead to the products, and those were at most 0.5 eV lower.", "As a test of the program alone, VASP made r²SCAN+rVV10 single points on the same structures for 1099 steps of smaller fragments without spin. Its barriers differed from our DFT code's by a mean 0.004 eV (0.6% of their mean size), and by at most 0.03."], "outcome": "The top is a saddle that was converged on DFT's forces, with a negative curvature along its mode. DFT relaxations from its two sides gave the structures before and after it. Those could stop at 0.05 eV/Å, so either may be a shelf and no true minimum.", "top_above_the_reactants_eV": {"rev-vdW-DF2": 1.68, "r²SCAN+rVV10": 1.66, "optB88-vdW": 1.8, "RPBE": 2.65, "range": "0.99 eV, 51% of their mean size (0.14 eV without RPBE)"}, "reaction_energy_eV": {"rev-vdW-DF2": 1.44, "r²SCAN+rVV10": 1.41, "optB88-vdW": 1.56, "RPBE": 2.35, "range": "0.94 eV, 56% of their mean size (0.15 eV without RPBE)", "signs": "agree"}, "rates": {"about": "By transition-state theory, at kT/h over the highest in free energy of the top and the two sides, with no tunnelling, diffusion or count of equivalent paths. Where two fragments meet, a constant is per site, and is to be multiplied by both coverages. The adsorbate's atoms vibrate harmonically on a rigid slab, with imaginary modes and those under 50 cm⁻¹ raised to that, which understates the entropy of what is loosely bound.", "°C": [200, 300, 400], "forward": {"rev-vdW-DF2_zero_point_change_to_the_top_eV": -0.09, "rev-vdW-DF2_prefactor_over_the_top_at_300_°C_per_s": "1.1e+11", "log10_rate_constant_per_s": {"rev-vdW-DF2": [-5.9, -2.9, -0.8], "r²SCAN+rVV10": [-5.7, -2.8, -0.7], "optB88-vdW": [-7.1, -3.9, -1.7], "RPBE": [-16.2, -11.4, -8.0], "range": [10.5, 8.6, 7.3], "range_without_RPBE": [1.4, 1.1, 1.0]}}, "backward": {"rev-vdW-DF2_zero_point_change_to_the_top_eV": -0.01, "rev-vdW-DF2_prefactor_over_the_top_at_300_°C_per_s": "3.8e+12", "log10_rate_constant_per_s": {"rev-vdW-DF2": [10.1, 10.6, 10.9], "r²SCAN+rVV10": [10.0, 10.5, 10.8], "optB88-vdW": [10.1, 10.6, 10.9], "RPBE": [9.5, 10.0, 10.4], "range": [0.6, 0.6, 0.5], "range_without_RPBE": [0.1, 0.1, 0.1]}}}, "in_rev-vdW-DF2": {"apart": {"AlH(acac)*": "Al to 3 Rh; H to 1 Rh", "AlH*": "Al to 3 Rh", "acac*": "C to 1 Rh (×3); O to 2 Rh; O to 1 Rh"}, "along_the_path": {"before": {"eV_against_the_top_on_the_structures_mesh": -1.28, "parting_Al1–O7_Å": 1.84, "bonded": "Al to 3 Rh; C to 1 Rh (×3); O to 1 Rh (×2)"}, "top": {"eV_against_the_top_on_the_structures_mesh": 0.0, "parting_Al1–O7_Å": 2.82, "bonded": "Al to 4 Rh; C to 1 Rh (×3); O to 1 Rh; O to 2 Rh"}, "after": {"eV_against_the_top_on_the_structures_mesh": -0.09, "parting_Al1–O7_Å": 3.5, "bonded": "Al to 3 Rh; C to 1 Rh (×3); O to 1 Rh; O to 2 Rh"}}, "at_the_top": {"bonds_to_the_slab_Å": {"Al1–Rh(s)": [2.39, 2.4, 2.93, 3.02], "C6–Rh(s)": [2.21], "O7–Rh(s)": [2.1], "C8–Rh(s)": [2.21], "C10–Rh(s)": [2.14], "O15–Rh(s)": [2.11, 2.3]}, "own_bonds_Å": {"C2–C6": 1.51, "C6–O7": 1.34, "C6–C8": 1.45, "C8–C10": 1.48, "C10–C11": 1.51, "C10–O15": 1.37, "Al1–H16": 1.59}, "bader_charge_e": 0.42, "bader_charges_e": {"Al1": 1.89, "C2": 0.02, "C6": 0.59, "O7": -1.05, "C8": -0.1, "C10": 0.51, "C11": 0.03, "O15": -0.96}, "work_function_eV": {"clean": 5.43, "with_it": 4.71}, "d_band_centre_of_the_bonded_atoms_when_clean_eV": -1.77, "largest_move_of_a_slab_atom_Å": 0.16, "wavenumbers_cm-1": "95i 66 98 131 157 177 181 207 222 224 277 292 306 329 364 403 407 429 465 498 563 611 792 833 876 935 979 986 989 1086 1150 1203 1250 1338 1341 1377 1398 1405 1414 1416 1858 2890 2910 2948 2977 3019 3021 3037", "structure_Å": "Al1 0.00 0.00 1.95; C2 -4.13 2.30 2.98; H3 -4.43 1.32 2.56; H4 -5.00 2.97 2.99; H5 -3.80 2.12 4.02; C6 -2.97 2.87 2.20; O7 -1.94 2.04 2.03; C8 -2.85 4.32 2.13; H9 -3.70 4.84 2.59; C10 -1.66 5.20 2.03; C11 -1.59 6.35 3.02; H12 -2.55 6.87 3.09; H13 -1.33 5.95 4.02; H14 -0.81 7.06 2.72; O15 -0.44 4.65 1.75; H16 0.05 -0.05 3.53; Rh(s) 1.93 -1.14 0.05; Rh(s) 0.65 1.21 -0.02; Rh(s) -0.80 -1.20 0.02; Rh(s) -2.08 1.20 0.11; Rh(s) -3.48 3.54 0.15; Rh(s) -2.13 5.88 0.06; Rh(s) -0.67 3.50 0.00; Rh(s) 0.59 5.84 0.07"}}, "run_times": ["a search for a fragment's poses with the learned potential PET-MAD (80 atoms): 619 s on 16 vCPUs (Intel Xeon).", "a search for a step's saddles with the learned potential PET-MAD (80 atoms): 1,596 s on 16 vCPUs (Intel Xeon).", "rev-vdW-DF2 search for a saddle and its ends in our DFT code, with the learned potential PET-MAD choosing the steps, 2 runs (80 atoms): 802 to 1,263 s each on 16 vCPUs (AMD EPYC, Intel Xeon).", "rev-vdW-DF2 relaxation of a slab in our DFT code (64 atoms): 27 s on 16 vCPUs (AMD EPYC).", "rev-vdW-DF2 single point on a slab in our DFT code, with a search for lower electronic states, 3 runs (64 to 80 atoms): 18 to 316 s each on 16 vCPUs (AMD EPYC).", "r²SCAN+rVV10 single point on a slab in our DFT code, with a search for lower electronic states, 2 runs (64 to 80 atoms): 101 to 187 s each on 16 vCPUs (AMD EPYC).", "optB88-vdW single point on a slab in our DFT code, with a search for lower electronic states, 2 runs (64 to 80 atoms): 40 to 64 s each on 16 vCPUs (AMD EPYC).", "RPBE single point on a slab in our DFT code, with a search for lower electronic states, 2 runs (64 to 80 atoms): 29 to 70 s each on 16 vCPUs (AMD EPYC).", "searches for saddles and their ends with a learned potential, and not DFT (80 atoms): 28 s on one shared H100.", "rev-vdW-DF2 force constants of an adsorbate by finite differences in our DFT code, 3 runs (80 atoms): 723 to 763 s each on 16 vCPUs (Intel Xeon)."]}